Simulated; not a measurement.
{"formula": "NiPd6Al", "space_group": "Cmmm", "property": "magnetocrystalline anisotropy and orbital moments", "method": {"name": "r²SCAN with spin–orbit coupling, in the projected form, by second variation, summed by tetrahedra", "program": "dft", "known_error": "On 20 ferromagnetic metals in our tests, given their measured structures and orders, it had the measured easy direction for 16 and the anisotropy constant within a factor of two for 10, but another order can reverse its sign. r²SCAN has no unique form for spins that can tilt. On 60 random magnets with small cells, in the DFT code but with smearing, older PAW data and coarser k-meshes, the spin–orbit part in its multicollinear form, which we trust less, differed from the projected form's by a median of 21%, and had the other sign for 6. In the projected form, second variation came within 10% of self-consistent runs for 56 of the 58 of those that had both."}, "notes": ["The anisotropy is for 0 K, and includes the dipolar energy. We haven't tested the orbital moments against measurements.", "An element's sites are numbered as they come in the structure.", "The remaining notes are on the crystal's structure and ground state.", "r²SCAN can give a metal moments that are too large, or that the real one lacks, and can choose the wrong order."], "structure": {"cell": {"a": 7.391, "b": 7.785, "c": 3.999}, "sites": [["Ni", "2a", 0, 0, 0], ["Pd", "4e", 0.25, 0.25, 0], ["Pd", "4h", 0.2946, 0, 0.5], ["Pd", "4j", 0, 0.208, 0.5], ["Al", "2b", 0.5, 0, 0]], "relaxed_in": "r²SCAN", "starting_structure": "a calculated one from the Alexandria database"}, "values": {"anisotropy_constant_MJ_per_m3": 0.29, "anisotropy_energy_meV_per_magnetic_atom": 0.21, "easy_axis": "c", "hard_axis": "[0.03 1 0]", "direction_is_clear_of_the_k_point_error": true, "orbital_moments_μB": {"spins along c": {"Ni": 0.083, "Pd1": 0.006, "Pd2": 0.005, "Pd3": 0.008}, "spins along [1 −0.02 0]": {"Ni": 0.072, "Pd1": 0.01, "Pd2": 0.003, "Pd3": 0.017}}}, "ground_state": {"method": "r²SCAN", "program": "dft", "energy_above_hull_meV_per_atom": 54, "magnetic_order": "antiferromagnetic"}, "notes_on_the_results": {"notes": ["In the calculated order, spins are parallel out to 4.00 Å, and opposed in half of the Ni–Ni pairs at 5.37 Å and in half at 6.69 Å. The real crystal's pattern can be another.", "Spin–orbit coupling is added to the collinear state by second variation. In r²SCAN the spin moments within atomic spheres are Ni ±1.22; Pd1 ±0.07 and 0.00; Pd3 ±0.13 μB.", "The easiest direction is c. Spins along [1 −0.02 0] cost 0.209 meV per magnetic atom more, and along [0.03 1 0], the hardest, 0.338. The barrier between the first two is K = 0.291 MJ/m³, to within about 0.024 from the k-points and how they are summed. The order has less symmetry than the crystal, and this is for the domain whose spins are reversed by the shortest step along [1 −1 0] and kept by that along [110].", "In meV per magnetic atom, the energy along [1 −0.02 0] less that along c is made of +0.166 from spin–orbit coupling in second variation with smearing, +0.035 from removing the smearing and +0.008 from the dipolar fields between the atoms (without a sample's shape). Half the change in each element's spin–orbit energy is Ni +0.131, Pd +0.029, Al +0.000. That splits what two elements cause together equally between them, and would add up to the first part if second order were exact.", "Orbital moments are means over a site's atoms, projected on orthogonalised (Löwdin) atomic orbitals, in second variation, and positive where parallel to the atom's spin.", "The dipolar part is summed over the spin density of the run without spin–orbit coupling. It leaves out each atom's field on itself, taking an atom to be all the points that lie nearest to it.", "In its projected form, r²SCAN sees the spin density only along the direction that is being tested, so a tilt of the spins away from that direction has no exchange field.", "The finest k-mesh has 1,536 points. The directions' energies are summed on it by tetrahedra, which have no smearing but converge more slowly with the k-mesh. The density, the spin and orbital moments and the elements' shares have a Gaussian smearing of 0.1 eV. The PAW data and the cutoff, of 528 eV, are the defaults of the DFT code."]}, "run_times": {"this_property": ["r²SCAN single point (16 atoms, 192 k-points, spin-polarised): 67 s on 8 vCPUs (Intel Xeon).", "NumPy and SciPy, dipolar sum over the spin density: 6 s on 8 vCPUs (Intel Xeon).", "r²SCAN single point with force-theorem magnetic anisotropy, continued from the converged state (16 atoms, 192 k-points, 1,536-point k-mesh for the non-self-consistent bands, spin-polarised): 10 min on 8 vCPUs (Intel Xeon).", "Together these used 90 vCPU-minutes."]}}